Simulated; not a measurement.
{"formula": "Co5Ni", "space_group": "Cm", "property": "magnetic ground state among collinear orders", "method": {"name": "r²SCAN", "program": "dft", "known_error": "On metals of V to Ni other than oxides and halides in our tests, it told rightly whether a magnet has a net moment or is an antiferromagnet in 82 of 96, made strong magnets' net moments 14% too large on average, and gave moments to 13 of 22 that have no magnetic order. Its competing phases and elements may have used any of our builds. Put on one zero, their energies agreed within 0.13 meV per atom in nine of ten, but about one magnetic run in fifty ended in another state."}, "notes": ["The moments are spins alone, and a site's is that within a sphere whose radius is about 0.4 of its atom's shortest bond.", "A label such as Co1 counts that element's sites, in the structure's order.", "Moments that are too large can reverse the polarisation's sign, as they do in iron.", "r²SCAN puts the magnetic metals Cr, Fe and Co too low in energy beside many of their compounds, so one that has been made can seem unstable, most of all where that element is among its competing phases.", "In our tests r²SCAN made most magnetic metals' net moments too large, a few by over half. A weak moment can be several times too large, and even a large one may not be real."], "caution": "Some of these results are doubtful; see the notes after them.", "values": {"magnetic_order": "ferromagnetic", "kind_of_order_is_decided_in_this_method": true, "net_moment_μB_per_formula_unit": 9.69, "magnetisation_T": 1.77, "site_moments_μB": {"Co1": 1.96, "Co2": 1.91, "Co3": 1.94, "Co4": 1.92, "Co5": 1.91, "Ni": 0.81}, "spin_polarisation_at_fermi_level_percent": -68, "list_of_orders": [{"order": "parallel spins", "energy_meV_per_magnetic_atom": 0}, {"order": "spins opposed in none of the Co3–Co4 pairs at 2.44 Å, none of the Co2–Co3 pairs at 2.44 Å, none of the Co4–Co5 pairs at 2.44 Å, all of the Co1–Co2 pairs at 2.45 Å and none of the Co5–Ni pairs at 2.46 Å (0.2 μB on Ni)", "energy_meV_per_magnetic_atom": 109}, {"order": "spins opposed in none of the Co3–Co4 pairs at 2.44 Å, none of the Co2–Co3 pairs at 2.44 Å, none of the Co4–Co5 pairs at 2.44 Å, none of the Co1–Co2 pairs at 2.45 Å and all of the Co5–Ni pairs at 2.46 Å (0.5 μB on Ni)", "energy_meV_per_magnetic_atom": 121}, {"order": "spins opposed in all of the Co3–Co4 pairs at 2.44 Å, all of the Co2–Co3 pairs at 2.44 Å, none of the Co4–Co5 pairs at 2.44 Å, all of the Co1–Co2 pairs at 2.45 Å and none of the Co5–Ni pairs at 2.46 Å", "energy_meV_per_magnetic_atom": 168}]}, "structure": {"cell": {"a": 9.095, "b": 2.463, "c": 5.887, "beta": 104.75}, "sites": [["Co", "2a", 0, 0, 0], ["Co", "2a", 0.0569, 0, 0.6142], ["Co", "2a", 0.332, 0, 0.6663], ["Co", "2a", 0.3876, 0, 0.2827], ["Co", "2a", 0.6657, 0, 0.3328], ["Ni", "2a", 0.7233, 0, 0.9468]], "relaxed_in": "r²SCAN", "starting_structure": "a calculated one from the Alexandria database"}, "ground_state": {"method": "r²SCAN", "program": "dft", "energy_above_hull_meV_per_atom": 27}, "notes_on_the_results": {"notes": ["By their coarse meshes of k-points, the list's energies can be several meV off.", "The polarisation is averaged over about 0.1 eV, and is negative since it favours the minority spin.", "This is the lowest state found from 44 collinear starts. The list's distances and energies, per Co or Ni atom, are from rougher runs with fewer k-points, on the structure relaxed from parallel spins. With the two compared states relaxed and with the full k-points, the best other state lies 101 meV per Co or Ni atom higher. The list leaves out further states, from +162 up."]}}